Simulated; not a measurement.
{"material": "amorphous SiO₂/largely crystalline HfO₂ with an oxide layer of 50% Ge and 50% In", "family": "dipole layers between amorphous silica and largely crystalline hafnia", "design": {"dopant": "In", "codopant": "Ge", "share": 50}, "added_cations_1e14_per_cm2": {"Ge": 3.63, "In": 3.63}, "method": "Learned potentials made this structure. NEP89 quenched the two films, and PET-MAD relaxed them, and then, with every mass set to 25 u, melted the middle of the stack at 5000 K, held it at 3200 K for 4.5 ps, cooled it to 1400 K in 9 ps and then to 100 K, and relaxed it. r²SCAN at 500 eV (PAW, Γ point, dipole correction) then relaxed it for up to 12 steps, towards 0.12 eV/Å. Atoms tagged 0 stayed where the potentials put them, and those tagged 2 moved as one body. The undoped stacks' and crystalline oxides' values were calculated beforehand in the DFT code, with the same PAW files. A threshold shift is the vacuum step of a blank, which is the same stack with a layer of HfO₂, less this stack's.", "check_against_measurements": "This method missed its check: for six elements, differences between mean shifts were 0.32 V off, where 0.25 was allowed and predicting no change gives 0.44. That supports a large change's direction, and not its size. The other quantities are unchecked. No measured shift was compared for Ge. No measured shift was compared for In.", "limits": "There is no silicon channel, gate metal or fixed charge, and the layer was put at the interface by hand. The potentials have no explicit long-range electrostatics. PET-MAD's energies favour large dipoles more than r²SCAN's do, so it probably exaggerates differences between layers. The slab's free faces can set its gap. The melt's height is fixed by an assumed volume for each oxide, which the added thickness mostly repeats.", "note": "This is one small glass. Its step scatters from glass to glass by 0.6 to 1.2 V, depending on the layer, so only the mean of many is a prediction. A state's shares are as the DFT code divides it among the atoms, and another division would give other shares.", "zero_of_the_shifts": "The blank only adds HfO₂ to HfO₂, which should shift nothing, yet its vacuum step lies 0.26 ± 0.05 V from that of the stack with no layer, for an unknown cause. So the zero of these shifts is unsure by about that much, and those from the blank were mostly more negative than the measured ones. This layer's mean shift is negative from the blank and positive from the stack with no layer, so the calculation doesn't show which way it moves a threshold.", "threshold_shift_of_all_cells_V": {"mean": -0.031, "standard_error": 0.067, "cells": 126, "mean_from_the_stack_with_no_layer": 0.234}, "r2SCAN": {"vacuum_step_hafnia_less_silica_eV": -1.02, "slab_gap_eV": 3.314, "highest_filled_state_shares": {"O": 0.94, "Si": 0.0, "Hf": 0.05, "In": 0.01, "Ge": 0.0}, "lowest_empty_state_shares": {"O": 0.56, "Si": 0.02, "Hf": 0.11, "In": 0.21, "Ge": 0.11}, "threshold_shift_V": 0.272, "largest_force_left_eV_per_angstrom": 0.079, "dopants": {"Ge": {"effective_coordination_number": 4.07, "oxygen_bond_angstrom": 1.772, "share_of_its_oxygens_on_Si": 0.08, "share_of_its_oxygens_on_Hf": 0.77}, "In": {"effective_coordination_number": 4.61, "oxygen_bond_angstrom": 2.129, "share_of_its_oxygens_on_Si": 0.11, "share_of_its_oxygens_on_Hf": 0.89}}, "Si_O_Si_bridges": 46, "oxygens_on_one_Si": 4, "O_O_bonds": 0}, "structure_from_the_learned_potentials": {"cell_angstrom": [10.5, 10.5, 29.0], "elements": "O Si Si O Si Si O O O O O O O O Si Si O Si O O Si O Si O O O O O O O O O Si Si Si Si O Si O O O O O O O O O Si Si Si O O Si O Si Si Si O O Si O Si O O O O O O O O Si O O O O Hf O Hf Hf O O Hf O O Hf O O O O O O O O O Hf O O O O Hf Hf O Hf Hf Hf O O Hf O Hf O O Hf Hf Hf O Hf O Hf Hf O Hf O O O O O O O O O O O O Hf O O Hf O O Hf Hf O O O O O O O O In O In O O O O Ge Ge O In Ge In O O Ge", "tags": "0011110101001001111010101000011110000011100111111000010001011110000010012121122121112112222211121212122112222122222112121111111221211112222112121111111111111111111111", "positions_angstrom": [[3.792, 8.636, 7.666], [7.759, 6.128, 5.933], [9.63, 1.068, 9.403], [4.565, 9.246, 12.215], [10.414, 8.766, 8.881], [1.016, 8.951, 11.823], [2.529, 9.743, 5.736], [4.01, 5.229, 9.853], [0.84, 8.974, 7.54], [9.659, 7.347, 8.981], [9.82, 1.981, 8.068], [0.315, 0.647, 6.048], [0.754, 8.879, 10.256], [5.934, 2.507, 5.642], [5.158, 8.145, 8.407], [4.796, 9.849, 10.673], [8.266, 3.562, 11.728], [3.197, 1.109, 9.087], [4.137, 1.326, 12.41], [5.305, 6.587, 8.024], [0.729, 1.372, 11.94], [7.894, 6.068, 7.544], [4.708, 5.199, 11.311], [7.062, 10.428, 5.596], [6.494, 2.995, 9.752], [6.581, 5.103, 5.484], [7.075, 1.338, 7.794], [5.059, 8.904, 5.359], [7.426, 7.683, 5.524], [5.172, 8.418, 9.978], [2.228, 7.913, 12.057], [5.957, 0.417, 10.294], [7.4, 4.152, 10.503], [0.003, 4.905, 6.071], [1.467, 10.311, 6.821], [2.9, 5.617, 5.866], [6.392, 8.9, 7.664], [5.436, 4.038, 5.95], [4.079, 3.917, 12.064], [4.414, 6.5, 12.229], [8.425, 1.339, 10.475], [0.161, 3.307, 5.918], [8.515, 2.015, 5.745], [6.307, 5.184, 11.103], [1.468, 10.449, 12.344], [0.464, 1.29, 10.33], [3.071, 2.353, 10.132], [8.357, 1.973, 12.014], [6.093, 1.552, 9.078], [7.073, 1.446, 6.176], [10.377, 5.223, 7.67], [4.625, 1.343, 8.374], [3.629, 8.592, 6.03], [8.555, 4.931, 9.674], [6.535, 8.962, 6.025], [9.963, 1.967, 6.448], [4.356, 5.309, 8.289], [1.768, 2.536, 12.346], [9.2, 5.596, 5.35], [3.297, 2.53, 11.754], [3.366, 10.292, 10.048], [3.722, 7.863, 12.654], [9.412, 10.039, 8.905], [1.372, 5.433, 5.398], [4.016, 4.548, 5.278], [2.956, 5.472, 7.491], [5.168, 4.098, 7.565], [2.117, 0.875, 7.895], [9.798, 1.558, 12.674], [3.246, 7.139, 5.458], [9.157, 5.873, 8.523], [7.152, 1.672, 13.023], [4.374, 7.367, 23.722], [6.209, 4.696, 17.897], [0.877, 10.181, 23.677], [6.023, 9.759, 19.478], [8.071, 1.247, 15.646], [0.876, 3.562, 22.187], [4.377, 8.813, 22.2], [1.841, 5.363, 15.318], [6.128, 4.976, 21.705], [2.576, 4.507, 19.333], [8.763, 5.972, 18.326], [5.798, 0.138, 15.032], [4.375, 3.561, 22.189], [8.659, 3.287, 17.294], [0.029, 0.1, 15.208], [6.128, 10.226, 21.715], [0.875, 4.927, 23.662], [7.874, 10.181, 23.676], [7.878, 4.928, 23.662], [2.626, 4.975, 21.706], [8.071, 3.876, 20.066], [0.36, 2.787, 15.636], [2.181, 0.592, 19.946], [7.873, 2.123, 23.718], [3.348, 3.337, 17.608], [7.873, 7.368, 23.72], [5.882, 2.233, 16.982], [6.125, 6.223, 23.292], [6.336, 2.235, 14.8], [4.374, 2.121, 23.72], [0.876, 8.815, 22.202], [7.905, 5.219, 16.49], [9.454, 10.488, 19.514], [2.626, 2.446, 21.904], [9.626, 7.7, 21.91], [7.876, 8.814, 22.2], [9.624, 10.227, 21.72], [2.626, 7.13, 15.73], [6.125, 7.7, 21.909], [2.625, 10.228, 21.717], [9.625, 6.222, 23.292], [9.624, 0.98, 23.301], [2.625, 6.223, 23.292], [1.147, 9.288, 20.0], [9.993, 4.929, 19.549], [0.876, 2.123, 23.716], [8.089, 7.853, 18.097], [6.125, 0.976, 23.298], [4.727, 0.636, 18.741], [0.968, 9.833, 16.866], [4.233, 8.958, 20.128], [8.055, 8.988, 20.034], [7.627, 0.879, 19.426], [0.445, 1.21, 20.12], [0.813, 4.602, 17.824], [9.625, 2.448, 21.906], [4.38, 10.179, 23.674], [2.267, 8.222, 17.373], [4.377, 4.927, 23.662], [3.696, 6.146, 19.085], [1.022, 6.21, 19.785], [6.276, 7.621, 19.013], [3.914, 1.401, 17.065], [9.626, 4.975, 21.704], [6.124, 2.448, 21.905], [7.874, 3.562, 22.187], [2.626, 7.701, 21.91], [10.072, 0.88, 17.658], [4.783, 4.277, 16.455], [2.626, 0.978, 23.299], [4.324, 3.772, 20.1], [0.876, 7.367, 23.721], [0.946, 3.608, 20.131], [8.271, 9.063, 14.686], [6.571, 4.202, 15.237], [2.939, 0.112, 15.746], [9.841, 8.983, 17.976], [10.201, 8.64, 12.734], [5.657, 5.712, 19.687], [3.585, 8.177, 14.231], [3.858, 0.06, 13.973], [7.487, 7.1, 16.379], [4.252, 6.109, 16.156], [0.712, 8.196, 15.367], [9.589, 5.249, 15.517], [9.534, 1.983, 16.453], [0.549, 4.506, 16.091], [2.19, 0.595, 17.98], [2.47, 7.747, 19.441], [10.019, 9.109, 14.424], [7.062, 2.72, 18.672], [7.022, 9.62, 17.402], [4.372, 2.581, 15.134], [7.313, 10.066, 15.752]]}, "structure_after_r2SCAN": {"cell_angstrom": [10.5, 10.5, 29.0], "elements": "O Si Si O Si Si O O O O O O O O Si Si O Si O O Si O Si O O O O O O O O O Si Si Si Si O Si O O O O O O O O O Si Si Si O O Si O Si Si Si O O Si O Si O O O O O O O O Si O O O O Hf O Hf Hf O O Hf O O Hf O O O O O O O O O Hf O O O O Hf Hf O Hf Hf Hf O O Hf O Hf O O Hf Hf Hf O Hf O Hf Hf O Hf O O O O O O O O O O O O Hf O O Hf O O Hf Hf O O O O O O O O In O In O O O O Ge Ge O In Ge In O O Ge", "tags": "0011110101001001111010101000011110000011100111111000010001011110000010012121122121112112222211121212122112222122222112121111111221211112222112121111111111111111111111", "positions_angstrom": [[3.792, 8.636, 7.666], [7.759, 6.128, 5.933], [9.683, 1.055, 9.395], [4.645, 9.266, 12.258], [10.442, 8.746, 8.888], [1.129, 8.904, 11.786], [2.529, 9.743, 5.736], [4.011, 5.204, 9.839], [0.84, 8.974, 7.54], [9.653, 7.344, 8.983], [9.82, 1.981, 8.068], [0.315, 0.647, 6.048], [0.832, 8.829, 10.224], [5.934, 2.507, 5.642], [5.158, 8.145, 8.407], [4.805, 9.872, 10.696], [8.214, 3.491, 11.762], [3.198, 1.112, 9.079], [4.211, 1.308, 12.21], [5.305, 6.587, 8.024], [0.798, 1.345, 11.92], [7.894, 6.068, 7.544], [4.766, 5.184, 11.264], [7.062, 10.428, 5.596], [6.515, 2.969, 9.738], [6.581, 5.103, 5.484], [7.075, 1.338, 7.794], [5.059, 8.904, 5.359], [7.426, 7.683, 5.524], [5.154, 8.441, 9.974], [2.387, 7.937, 12.019], [5.994, 0.395, 10.268], [7.436, 4.106, 10.488], [0.003, 4.905, 6.071], [1.467, 10.311, 6.821], [2.9, 5.617, 5.866], [6.392, 8.9, 7.664], [5.436, 4.038, 5.95], [4.116, 3.921, 12.033], [4.544, 6.51, 12.123], [8.48, 1.325, 10.454], [0.161, 3.307, 5.918], [8.515, 2.015, 5.745], [6.356, 5.166, 11.03], [1.493, 10.414, 12.316], [0.521, 1.273, 10.309], [3.057, 2.403, 10.06], [8.427, 1.906, 11.994], [6.095, 1.535, 9.071], [7.073, 1.446, 6.176], [10.377, 5.223, 7.67], [4.625, 1.343, 8.374], [3.629, 8.592, 6.03], [8.603, 4.88, 9.667], [6.535, 8.962, 6.025], [9.963, 1.967, 6.448], [4.356, 5.309, 8.289], [1.844, 2.504, 12.326], [9.2, 5.596, 5.35], [3.34, 2.549, 11.669], [3.374, 10.311, 10.057], [3.856, 7.831, 12.656], [9.452, 10.025, 8.921], [1.372, 5.433, 5.398], [4.016, 4.548, 5.278], [2.956, 5.472, 7.491], [5.168, 4.098, 7.565], [2.117, 0.875, 7.895], [9.881, 1.574, 12.654], [3.246, 7.139, 5.458], [9.157, 5.873, 8.523], [7.302, 1.416, 13.018], [4.927, 6.749, 23.674], [6.657, 4.208, 17.868], [1.429, 9.563, 23.629], [6.52, 9.216, 19.438], [8.376, 0.649, 15.633], [1.429, 2.944, 22.139], [4.929, 8.195, 22.152], [2.192, 4.821, 15.238], [6.681, 4.358, 21.657], [3.089, 3.918, 19.346], [9.249, 5.428, 18.296], [6.01, -0.282, 15.116], [4.928, 2.943, 22.141], [9.021, 2.674, 17.076], [0.23, -0.31, 15.224], [6.681, 9.608, 21.667], [1.428, 4.309, 23.614], [8.426, 9.563, 23.628], [8.431, 4.31, 23.614], [3.179, 4.357, 21.658], [8.639, 3.268, 19.987], [0.74, 2.234, 15.468], [2.804, -0.092, 19.888], [8.426, 1.505, 23.67], [3.762, 2.79, 17.594], [8.426, 6.75, 23.673], [6.253, 1.749, 17.018], [6.678, 5.605, 23.244], [6.762, 1.8, 14.914], [4.926, 1.503, 23.672], [1.429, 8.197, 22.154], [8.344, 4.698, 16.46], [9.985, 9.967, 19.49], [3.179, 1.828, 21.857], [10.179, 7.082, 21.862], [8.428, 8.196, 22.153], [10.177, 9.609, 21.672], [2.948, 6.609, 15.601], [6.678, 7.082, 21.861], [3.178, 9.61, 21.67], [10.178, 5.604, 23.244], [10.177, 0.362, 23.253], [3.178, 5.605, 23.244], [1.699, 8.631, 19.973], [10.508, 4.328, 19.466], [1.428, 1.505, 23.669], [8.589, 7.311, 18.08], [6.678, 0.358, 23.251], [5.123, 0.13, 18.809], [1.385, 9.35, 16.775], [4.737, 8.365, 20.063], [8.575, 8.444, 19.989], [8.128, 0.322, 19.377], [1.074, 0.574, 20.081], [1.158, 3.954, 17.725], [10.177, 1.83, 21.858], [4.932, 9.561, 23.626], [2.627, 7.677, 17.247], [4.929, 4.309, 23.614], [4.221, 5.544, 18.94], [1.596, 5.577, 19.693], [6.798, 7.058, 19.024], [4.334, 0.88, 17.061], [10.179, 4.357, 21.657], [6.676, 1.83, 21.858], [8.427, 2.944, 22.14], [3.179, 7.083, 21.862], [10.587, 0.432, 17.646], [5.171, 3.87, 16.499], [3.178, 0.36, 23.252], [4.874, 3.211, 20.058], [1.428, 6.749, 23.673], [1.462, 3.011, 20.079], [8.482, 8.558, 14.65], [6.885, 3.773, 15.256], [3.153, -0.176, 15.634], [10.295, 8.506, 17.937], [10.354, 8.455, 12.685], [6.165, 5.173, 19.682], [3.775, 7.832, 14.241], [4.049, 0.245, 13.914], [7.961, 6.586, 16.366], [4.602, 5.652, 16.063], [0.985, 7.792, 15.261], [9.967, 4.706, 15.4], [9.969, 1.327, 16.288], [0.907, 3.926, 15.985], [2.699, -0.093, 17.933], [2.985, 7.146, 19.296], [10.22, 8.691, 14.414], [7.555, 2.163, 18.612], [7.357, 9.054, 17.4], [4.746, 2.068, 15.113], [7.518, 9.528, 15.738]]}, "run_times": ["melt and quench of 2 cells with the learned potential PET-MAD, 64 runs (166 atoms): 2,093 to 8,731 s each on 4 vCPUs (AMD EPYC, Intel Xeon).", "r²SCAN relaxation, 128 runs (166 atoms): 123 to 1,197 s each on 16 vCPUs (AMD EPYC, Intel Xeon).", "HSE06 single point, 4 runs (166 atoms): 577 to 977 s each on 16 vCPUs (AMD EPYC, Intel Xeon)."]}